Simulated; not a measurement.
{"formula": "ZrNiSn", "space_group": "F-43m", "property": "self-trapping of a carrier as a small polaron", "of": {"carrier": "electron"}, "method": {"name": "r²SCAN supercell at one k-point, searched from several distortions in PBEsol, with the carrier's self-interaction avoided by taking its energy from an orbital of the distorted, neutral cell and its forces from a run with a twentieth of it", "program": "VASP 6.6.1, with our DFT code for the permittivities", "known_error": "In 34 cases in oxides and halides, of which only three were free holes, it agreed with measurement on whether a carrier traps itself."}, "notes": ["A starting distortion around a single atom was calculated for Ni and Zr, and for no other element. The ions of Ni are kept low-spin, and the method hasn't been tested on them.", "The values leave out spin–orbit coupling.", "The remaining notes are on the crystal's structure and ground state.", "In an intermetallic compound, boride, carbide or silicide of a transition metal, the gap in r²SCAN can be too wide as well as too narrow."], "caution": "The crystal's structure or ground state is in some doubt; see the notes after the results.", "values": {"trapping_energy_eV": 0.0}, "structure": {"cell": {"a": 6.114}, "sites": [["Zr", "4a", 0, 0, 0], ["Ni", "4c", 0.25, 0.25, 0.25], ["Sn", "4b", 0.5, 0.5, 0.5]], "relaxed_in": "r²SCAN", "starting_structure": "a calculated one from the Materials Project"}, "ground_state": {"method": "r²SCAN", "program": "our DFT code", "energy_above_hull_meV_per_atom": 0, "magnetic_order": "none"}, "notes_on_the_results": {"notes": ["The supercell has 48 atoms, and its images lie 10.6 Å apart. In that cell, at one mean-value k-point, away from Γ, VASP relaxed two starting distortions with PBEsol, in which none bound the electron, and then the likeliest of them with r²SCAN. In r²SCAN, at that k-point, the undistorted cell's lowest empty orbital is 65% on Ni, 27% on Zr and 8% on Sn, counting only what lies within spheres about the atoms, which would miss much of it if it is s-like.", "No self-trapped electron was found. From the likeliest starting structure it spread too far to count as localised in both functionals, even when the forces that it exerts on the atoms were artificially increased. So the trapping energy is given as 0. A large polaron, wider than the cell, isn't ruled out.", "The remaining notes are on the crystal's structure and ground state.", "Learned potentials relaxed some other structures of this formula and put them higher, and DFT didn't calculate them, so one may still be lower."]}, "run_times": {"this_property": ["Our DFT code, r²SCAN single point (3 atoms, 6×6×6 k-mesh): 6 s on 4 vCPUs (Intel Xeon Platinum 8259CL).", "Our DFT code, r²SCAN DFPT Γ-point phonons, permittivity and Born charges with their ground state (3 atoms, 7×7×7 k-mesh, further k-points of its own for the field's response): 17 s on 4 vCPUs (Intel Xeon Platinum 8488C)."]}}